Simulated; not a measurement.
{"formula": "FeBr2", "space_group": "P-3m1", "property": "a calculation that gave no result", "of": "relaxed structure and ground state", "method": {"name": "r²SCAN", "program": "ABINIT 10.8.3", "in_general": "The crystal is relaxed with density functional theory in ABINIT, a plane-wave PAW code, using r²SCAN, a meta-GGA functional, with spin. DFT starts from a learned potential's guess (PET-MAD or PET-OMat) where that lies near the starting structure, and from the starting structure too where the guess goes far. A few collinear magnetic orders are tried wherever a moment survives, and the relaxation keeps the starting symmetry unless such an order lowers it. All this is at 0 K, for perfectly ordered crystals, without zero-point energy, spin–orbit coupling, a Hubbard U or long-range dispersion forces. ABINIT's PAW files are the JTH set, which was made with PBE."}, "notes": ["Its times may leave out other runs that it had begun."], "structure": {"relaxed_in": null, "starting_structure": "a measured one from the Crystallography Open Database", "before_relaxation": {"space_group": "P-3m1", "cell": {"a": 3.776, "c": 6.227}, "sites": [["Fe", "1a", 0, 0, 0], ["Br", "2d", "1/3", "2/3", 0.2381]]}}, "notes_on_the_results": {"notes": ["The electrons did not reach self-consistency."]}, "run_times": {"this_calculation": ["ABINIT, r²SCAN single point, 19 runs: from 48 s (3 atoms, 196 k-points, light settings) to 1.8 h (6 atoms, 288 k-points, spin-polarised) on 16 vCPUs, summing to 4.7 h.", "The learned potential PET-OMat, finite-difference Hessian to precondition DFT's relaxation, 10 runs: from 8 s (6 atoms) to 13 s (3 atoms) on 4 vCPUs, summing to 1.7 min.", "ABINIT, r²SCAN relaxation, 7 runs (3 atoms, spin-polarised): from 6.1 min (144 k-points, 4 steps) to 2.3 h (1,568 k-points, 18 steps) on 16 vCPUs, summing to 7.1 h.", "ABINIT, r²SCAN single point, with its SCF unconverged, 16 runs (spin-polarised): from 54 min (6 atoms, 54 k-points, light settings) to 7.2 h (12 atoms, 48 k-points, light settings) on 16 vCPUs, summing to 41 h.", "ABINIT, check of an input that wasn't run, unfinished, 12 runs: 1 to 2 s each on 16 vCPUs, summing to 16 s.", "ABINIT, r²SCAN relaxation, with its SCF unconverged, 6 runs (6 atoms, spin-polarised): from 57 min (60 k-points) to 2.5 h (128 k-points) on 16 vCPUs, summing to 9.1 h.", "ABINIT, r²SCAN single point with band energies, with its SCF unconverged, 2 runs (6 atoms, 128 k-points, spin-polarised): 2.0 to 2.1 h each on 16 vCPUs (AMD EPYC).", "Together these used 1048 vCPU-hours."]}}